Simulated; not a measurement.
{"formula": "Sr2Cu4AlSi", "space_group": "P-3m1", "property": "relaxed structure and formation energy", "method": {"name": "r²SCAN", "program": "dft", "known_error": "On alloys and other crystals with few anions or none in our tests, it missed measured formation enthalpies by 0.05 eV per atom and volumes by 1.5% on average. Its competing phases and elements may have used any of our builds. Put on one zero, their energies agreed within 0.13 meV per atom in nine of ten, but about one magnetic run in fifty ended in another state."}, "notes": ["A learned potential took the relaxation's first steps, and DFT finished it. No distortion of lower symmetry was looked for, except any that an order of spins or orbitals brings, so the crystal may be unstable against one.", "The hull is built from a list of measured and predicted phases of these elements, in the same method. Most of those were relaxed by a learned potential and then loosely by DFT, which in a few left the potential's cell as it was.", "In our tests the cohesive energies of 22 transition metals missed by 0.4 eV per atom on average, and a compound carries its elements' errors in proportion.", "The states at the Fermi level are averaged over about 0.1 eV.", "A label such as Cu1 counts that element's sites, in the structure's order.", "The formation energy is relative to fcc Sr (ferromagnetic in r²SCAN, unlike the real metal; the moments lower that metal by about 8 meV per Sr atom), fcc Cu, fcc Al and diamond Si.", "Our list of phases has no other structure of this formula, so none was compared."], "values": {"formation_energy_eV_per_atom": -0.284, "energy_above_hull_meV_per_atom": 8, "cohesive_energy_eV_per_atom": 3.71, "band_gap_eV": 0.0, "states_at_fermi_level_per_eV_per_atom": 0.34, "unenhanced_sommerfeld_coefficient_mJ_per_K2_per_mol_of_atoms": 0.79, "density_g_per_cm3": 4.95, "volume_Å3_per_atom": 20.3, "magnetic_order": "none", "dimensions_of_bonding": 3, "is_polar": false, "nearest_neighbours_Å": {"Cu–Si": 2.44, "Cu–Al": 2.45, "Sr–Cu": 3.0}, "neighbours": {"Sr": "8 Cu (1 at 3.00, 1 at 3.05 and 6 at 3.35 Å), 3 Si at 3.60 Å and 3 Al at 3.61 Å", "Cu1": "3 Si at 2.44 Å, 3 Cu at 2.51 Å and 4 Sr (1 at 3.00 and 3 at 3.35 Å)", "Cu2": "3 Al at 2.45 Å, 3 Cu at 2.53 Å and 4 Sr (1 at 3.05 and 3 at 3.35 Å)", "Al": "6 Cu at 2.45 Å and 6 Sr at 3.61 Å [distorted icosahedron]", "Si": "6 Cu at 2.44 Å and 6 Sr at 3.60 Å [distorted icosahedron]"}, "lowest_mixture_of_other_formulas": [{"formula": "SrCu2Al", "space_group": "R-3m", "share_of_atoms": 0.475, "formation_energy_eV_per_atom": -0.258, "structure_is_by_analogy": true}, {"formula": "Sr2Cu3Si2", "space_group": "R-3m", "share_of_atoms": 0.438, "formation_energy_eV_per_atom": -0.369, "structure_is_from": "our own calculations"}, {"formula": "SrCu13", "space_group": "Fm-3c", "share_of_atoms": 0.066, "formation_energy_eV_per_atom": -0.031, "structure_is_by_analogy": true}, {"formula": "SrCu9Al4", "space_group": "I4/mcm", "share_of_atoms": 0.022, "formation_energy_eV_per_atom": -0.254, "structure_is_from": "Alexandria"}], "energy_above_that_mixture_meV_per_atom": 8}, "structure": {"cell": {"a": 4.189, "c": 10.687}, "sites": [["Sr", "2d", "1/3", "2/3", 0.251], ["Cu", "2d", "1/3", "2/3", 0.5318], ["Cu", "2d", "1/3", "2/3", 0.9655], ["Al", "1a", 0, 0, 0], ["Si", "1b", 0, 0, 0.5]], "relaxed_in": "r²SCAN", "before_relaxation": {"source": "a calculated one from the Open Quantum Materials Database", "space_group": "P-3m1", "cell": {"a": 4.205, "c": 10.545}, "sites": [["Sr", "2d", "1/3", "2/3", 0.2509], ["Cu", "2d", "1/3", "2/3", 0.5366], ["Cu", "2d", "1/3", "2/3", 0.962], ["Al", "1a", 0, 0, 0], ["Si", "1b", 0, 0, 0.5]]}}, "notes_on_the_results": {"notes": ["No lower state came from starting with parallel spins."]}, "run_times": {"relaxation_and_ground_state": ["The learned potential PET-MAD, first guess at the structure, which DFT may not use (8 atoms): 17 s on 4 vCPUs (AMD EPYC).", "r²SCAN single point, 5 runs (8 atoms): from 9 s (243 k-points, light settings) to 18 s (576 k-points) on 4 vCPUs (AMD EPYC), summing to 65 s.", "r²SCAN relaxation (8 atoms, 243 k-points, 5 steps): 18 s on 4 vCPUs (AMD EPYC).", "r²SCAN single point with band energies (8 atoms, 400 k-points, bands at 166 k-points): 10 s on 16 vCPUs (AMD EPYC).", "Together these used 9.3 vCPU-minutes."]}}